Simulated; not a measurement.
{"subject": "a clean grain boundary", "material": "Sn (β-tin)", "boundary": "(411) twin boundary", "method": "Plane-wave PAW DFT in our DFT code, at 0 K, without vibrations or spin–orbit coupling. The cell is a periodic bicrystal of 44 atoms, with two equivalent boundaries about 14 Å apart. r²SCAN relaxed its atoms (to 0.01 eV/Å, from a shaken start in place of the program's test for saddles) and its third vector, with the other two held at r²SCAN's bulk lattice. The boundary's energy is the bicrystal's excess over the perfect crystal, on the same k-points in the plane. The work of separation is the energy to part one boundary into two faces in the same repeat, so it has no plastic work and no larger reconstruction. The faces are as the cut leaves them, and may keep part of the boundary. r²SCAN relaxed the faces on a coarser mesh, and their energy is on the bicrystal's. The values in PBEsol and RPBE are single points on r²SCAN's structures, scaled evenly to each method's own bulk volume. The bicrystal's mesh has 132 k-points, a Gaussian smearing of 0.15 eV is extrapolated to none, and the smooth cutoff's middle is 450 eV in r²SCAN, 450 eV in PBEsol and 450 eV in RPBE. The search for lower electronic states was on for these energies.", "search": "Potentials only proposed the structures. 8,342 trials, many with annealing, varied the grains' slide and the boundary's number of atoms, in repeats of up to 2 coincidence cells. Most ran on the learned potential NEP89, and the learned potential PET-MAD ranked the best. The first two searches, which were independent, ended on the same energy. r²SCAN relaxed 5 candidates, and this is the lowest that ended soundly, or the simplest within 0.003 J/m² plus 0.7% of it. The cut is the weakest that the potential found among 23 flat and wavy ones, with the two weakest compared in r²SCAN.", "lab_check": "This sort missed its lab check, of clean boundaries in metals. The median of three of our higher-energy boundaries stood for a polycrystal. The energies were measured hot, and ours are at 0 K. Works of separation are unchecked.", "our_tests": "These are of samples from all our crystals. Of 62 boundaries searched again, about three times as long and from other seeds, 4 fell by 3 to 5% in energy and no other by over 1%. In 30, grains 1.7 times as thick changed the energy by 1.3% on average (at most 6.5%), and the excess volume by 0.03 Å (10% of its mean). Relaxing 13 again, with no symmetry and the program's own tolerances and test for saddles, left 12 within 0.5%, while one grain of the other transformed. On six, VASP's r²SCAN was within 3% of our DFT code's in the work of separation, and in the energy within 4%, or 0.003 J/m² for a twin of 0.02.", "doubts": ["In our r²SCAN single points α-tin lies about 0.12 eV an atom below β-tin, and the simple hexagonal form only 0.006 above, so open or wide cores may be favoured.", "Some of these results are doubtful; see the notes after them."], "geometry": {"relation": "The upper grain is the lower one turned by 180° about the boundary's normal.", "disorientation_deg": 55, "lower_grain's_directions": {"x": "[01-1]"}, "r²SCAN_lattice_constants_A": [5.883, 5.883, 3.189], "in_series": ["twins by 180° about the boundary's normal"]}, "boundary_energy_J_m2": {"r²SCAN": 0.211, "PBEsol": 0.24, "RPBE": 0.154}, "work_of_separation_J_m2": {"r²SCAN": 0.79, "PBEsol": 0.96, "RPBE": 0.48}, "agreement": "The methods agree on the sign of the boundary's energy, and span 41% of r²SCAN's value. The methods agree on the sign of the work of separation, and span 61% of r²SCAN's value.", "r²SCAN_plain_faces": {"about": "r²SCAN relaxed the perfect crystal's slab, 14 Å thick or more and in its smallest repeat, at the flat cut on this plane that the potential found weakest. Where the grains' planes differ, it's the mean of their two slabs. The work to those faces is the work of that cleaving less the boundary's energy. ", "work_of_cleaving_the_perfect_crystal_J_m2": 1.01, "work_of_separation_to_those_faces_J_m2": 0.8}, "r²SCAN_form": {"about": "A bond joins atoms within 4.12 Å. An atom is disturbed if its nearest shells, of twelve or more atoms, lie, as a root mean square, over a tenth of the shortest bond from their places in either grain. A hole's radius is the distance from its middle to the nearest nucleus. Counts are for one boundary.", "excess_volume_A3_per_A2": 0.12, "repeat_in_coincidence_cells": 1, "repeat's_area_A2": 42.4, "the_boundary's_plane_is": "no mirror or glide plane", "disturbed_atoms_per_nm2": 23.6, "net_bonds_missing_per_nm2": 4.7, "bonds_cut_in_separation_per_nm2": 26.0, "shortest_distances_A": {"bicrystal": {"Sn–Sn": 2.95}, "bulk": {"Sn–Sn": 3.05}}, "roomiest_hole's_radius_A": {"bicrystal": 2.58, "bulk": 2.27}}, "r²SCAN_sites": {"about": "The 12 most disturbed of the boundary's unlike sites, and then the bulk's.", "columns": ["element", "height_over_the_boundary_A", "in_each_repeat", "bonds", "shortest_bond_A", "mean_bond_A", "voronoi_volume_A3", "bader_charge_e"], "rows": [["Sn", 0.36, 1, 10, 2.95, 3.46, 29.5, -0.01], ["Sn", 0.44, 1, 10, 2.97, 3.43, 29.4, -0.02], ["Sn", -0.99, 1, 9, 2.99, 3.33, 28.5, 0.01], ["Sn", -1.32, 1, 10, 2.96, 3.44, 28.8, -0.01], ["Sn", 1.46, 1, 9, 2.96, 3.32, 27.9, 0.01], ["Sn", 1.96, 1, 10, 2.99, 3.37, 27.9, 0.02], ["Sn", -2.2, 1, 9, 2.95, 3.3, 27.3, -0.01], ["Sn", -2.47, 1, 11, 3.03, 3.43, 27.5, 0.02], ["Sn", 2.84, 1, 9, 2.98, 3.31, 27.3, -0.01], ["Sn", 3.13, 1, 10, 3.0, 3.37, 27.4, -0.01], ["Sn", -3.89, 1, 10, 3.02, 3.38, 27.5, 0.02], ["Sn", -3.44, 1, 9, 2.98, 3.32, 27.7, -0.02], ["Sn", "bulk", null, 10, 3.05, 3.37, 27.6, 0.0]]}, "r²SCAN_structure": {"about": "The relaxed bicrystal, in Cartesian Å. One boundary lies at z = 14.45, and the other at about 0.", "cell": [[6.692, 0.0, 0.0], [0.307, 6.332, 0.0], [0.0, 0.0, 28.897]], "atoms": ["Sn 2.78 2.12 0.36", "Sn 5.75 2.12 0.44", "Sn 0.98 4.25 1.46", "Sn 4.01 4.95 1.96", "Sn 6.00 0.38 2.84", "Sn 2.23 1.01 3.13", "Sn 4.47 2.85 4.07", "Sn 0.73 3.49 4.48", "Sn 2.96 5.33 5.43", "Sn 5.92 5.93 5.77", "Sn 1.12 1.48 6.72", "Sn 4.08 2.13 7.01", "Sn 6.32 3.92 8.07", "Sn 2.59 4.59 8.35", "Sn 4.48 0.13 9.28", "Sn 0.75 0.71 9.64", "Sn 3.00 2.58 10.56", "Sn 5.93 3.18 11.01", "Sn 1.43 5.04 11.98", "Sn 4.47 5.64 12.24", "Sn 6.38 1.14 13.13", "Sn 2.64 1.69 13.46", "Sn 4.22 4.21 14.81", "Sn 1.25 4.21 14.89", "Sn 6.02 2.08 15.91", "Sn 2.99 1.38 16.41", "Sn 1.00 5.95 17.29", "Sn 4.77 5.33 17.58", "Sn 2.52 3.48 18.52", "Sn 6.27 2.84 18.93", "Sn 4.04 1.00 19.87", "Sn 1.08 0.40 20.22", "Sn 5.88 4.85 21.17", "Sn 2.92 4.20 21.46", "Sn 0.68 2.41 22.52", "Sn 4.41 1.74 22.80", "Sn 2.52 6.21 23.73", "Sn 6.25 5.62 24.09", "Sn 4.00 3.75 25.01", "Sn 1.07 3.15 25.45", "Sn 5.57 1.29 26.43", "Sn 2.53 0.69 26.69", "Sn 0.62 5.19 27.58", "Sn 4.36 4.64 27.90"]}, "notes_on_the_results": {"doubts": ["So small an energy is sensitive to the k-points. "]}, "run_times": ["search for the boundary's low forms, on the learned potential NEP89 (in LAMMPS) and the learned potential PET-MAD, 2 runs: 719 to 744 s each on 16 vCPUs (AMD EPYC, Intel Xeon).", "r²SCAN relaxation of the bulk, in our DFT code (2 atoms): 117 s on 16 vCPUs (AMD EPYC).", "r²SCAN relaxation of one form of the boundary, with single points of it and of the perfect crystal, in our DFT code, 5 runs (44 atoms): 277 to 1,146 s each on 16 vCPUs (AMD EPYC, AMD EPYC 9755, Intel Xeon).", "r²SCAN single points of the bicrystal and the perfect crystal, in our DFT code (44 atoms): 420 s on 16 vCPUs (Intel Xeon).", "search for the weakest cut, on the learned potential PET-MAD (44 atoms): 42 s on 16 vCPUs (AMD EPYC).", "r²SCAN relaxation and single point of the cleaved cell, in our DFT code, 2 runs (44 atoms): 516 to 524 s each on 16 vCPUs (AMD EPYC, Intel Xeon).", "PBEsol relaxation of the bulk, in our DFT code (2 atoms): 77 s on 16 vCPUs (AMD EPYC).", "PBEsol single points of the bicrystal and the perfect crystal, in our DFT code (44 atoms): 224 s on 16 vCPUs (Intel Xeon).", "PBEsol single point of the cleaved cell, in our DFT code (44 atoms): 329 s on 16 vCPUs (AMD EPYC).", "RPBE relaxation of the bulk, in our DFT code (2 atoms): 103 s on 16 vCPUs (AMD EPYC).", "RPBE single points of the bicrystal and the perfect crystal, in our DFT code (44 atoms): 274 s on 16 vCPUs (Intel Xeon).", "RPBE single point of the cleaved cell, in our DFT code (44 atoms): 272 s on 16 vCPUs (AMD EPYC).", "search for the perfect crystal's weakest flat cut, on the learned potential PET-MAD (22 atoms): 30 s on 8 vCPUs (AMD EPYC).", "r²SCAN relaxation and single point of the cleaved cell, in our DFT code (22 atoms): 468 s on 8 vCPUs (Intel Xeon)."]}